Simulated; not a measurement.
{"formula": "CdS", "space_group": "P6_3mc", "property": "point defect", "of": {"defect": "Cl on S's site", "site": ["S", "2b", "1/3", "2/3", 0.4382]}, "method": {"name": "r²SCAN+rVV10 supercell at one k-point, searched from several starting structures in PBEsol, corrected for its size, and set against HSE06's band edges", "program": "VASP 6.6.1, with our DFT code for the band edges and the permittivity, and pydefect 0.10.1 for the correction", "known_error": "Twenty donors' levels were 0.15 eV from measured ones on average, but the seven deeper than 0.1 eV were 0.4 off and the worst 1.4; formation energies were 0.5 eV off for Schottky and Frenkel pairs, nearly all in halides, and a like calculation of neutral oxygen vacancies was 0.8 eV off."}, "notes": ["Charges from +1 to −1 were calculated, in a supercell of 56 atoms whose images lie 11.0 Å apart. There, at one mean-value k-point, away from Γ, VASP relaxed twelve defect structures with PBEsol, and then, with r²SCAN+rVV10, the best at each charge that the defect held. A relaxation stops, often at its first step in the second functional, once it is predicted to gain under 4 meV more in the first or 8 meV in the second, and that gain is counted. One that runs out of steps may have up to 50 meV left. The size correction (after Kumagai and Oba) uses a static permittivity of 8.7 to 9.0 by axis. Of two sites it is on the one that is lowest at a charge of +1, by 0.01 eV in PBEsol. Its other charges were started only there, and on another site its levels may differ.", "Only the nearest neighbours are listed, so longer bonds may be left out.", "The remaining notes are on the crystal's structure and ground state.", "A crystal with this formula and space group has been made, but this one began from another, predicted structure, and needn't have the same arrangement of atoms.", "The gap in r²SCAN+rVV10 is typically 20 to 30% too narrow, by our tests."], "caution": "Some of these results are doubtful; see the notes after them.", "structure": {"cell": {"a": 4.141, "c": 13.489}, "sites": [["Cd", "2a", 0, 0, 0], ["Cd", "2b", "1/3", "2/3", 0.2502], ["S", "2a", 0, 0, 0.188], ["S", "2b", "1/3", "2/3", 0.4382]], "relaxed_in": "r²SCAN+rVV10", "starting_structure": "a calculated one from the Alexandria database"}, "values": {"host_band_gap_eV": 2.18, "stable_charges": [1, 0], "transition_levels": [{"charges": "+1/0", "above_valence_band_eV": 2.15, "below_conduction_band_eV": 0.03, "kind": "shallow donor"}], "formation_energy_with_fermi_level_at_valence_band_top_eV": {"+1": -1.26, "0": 0.89}, "formation_energy_with_fermi_level_in_mid_gap_eV": -0.17, "growth_for_these_energies": {"favours_the_defect": "most", "chemical_potentials_from_elements_at_0_K_eV": {"Cl": -2.14, "S": -1.57}, "in_equilibrium_with": ["elemental Cd", "solid CdCl₂ from the Materials Project"]}}, "ground_state": {"method": "r²SCAN+rVV10", "program": "our DFT code", "energy_above_hull_meV_per_atom": 0, "magnetic_order": "none"}, "notes_on_the_results": {"notes": ["Aligned by the mean electrostatic potential, HSE06's valence-band top lies 0.37 eV below r²SCAN+rVV10's, and its conduction-band bottom 0.26 eV above r²SCAN+rVV10's, whose gap is 1.55 eV with the supercell's settings. Unless it is said below, a deep level stays put while those edges move, so its depth changes by that edge's shift.", "The level (+1/0) is shallow: no deeper state of its electron was found by a search that began in PBEsol, and a hydrogen-like model with a calculated band mass of 0.16 free-electron masses binds it by roughly 0.029 eV.", "At a charge of +1, it has 4 Cd at 2.74 to 2.79 Å, where S had 4 Cd at 2.53 Å.", "At a charge of −1 the extra electrons spread widely from each of the search's usual starting structures that settled in PBEsol, whose conduction band lies too low. So four distorted starting structures were relaxed again at a k-point where that band lies 0.94 eV higher. The lowest structure that kept those electrons localised was relaxed in r²SCAN+rVV10 at the usual k-point, and kept them there too.", "With the Fermi level at the valence-band top, the formation energy is 4.02 eV at a charge of −1. By these runs that charge is never stable, and in a larger cell the defect may not keep it.", "Cl₂ is taken as no richer than at 1000 K and 1 bar, and all else is at 0 K. With the Fermi level less than 1.26 eV above the valence-band top its energy is below zero, so it would form until it had pushed the Fermi level back."]}, "run_times": {"this_property": ["Our DFT code, r²SCAN single point, 2 runs (8 atoms): 5 s (72 k-points) and 13 s (243 k-points) on 4 vCPUs (AMD EPYC).", "Our DFT code, r²SCAN single point with band energies, 3 runs (8 atoms): from 8 s (72 k-points, bands at 46 k-points) to 10 s (147 k-points, bands at 4 k-points) on 4 vCPUs (AMD EPYC), summing to 27 s.", "Our DFT code, HSE06 single point (8 atoms, 72 k-points): 27 s on 16 vCPUs (AMD EPYC).", "Our DFT code, r²SCAN DFPT Γ-point phonons, permittivity and Born charges with their ground state (8 atoms, 98 k-points, 300-point k-mesh for the density and further k-points of its own for the field's response): 65 s on 16 vCPUs (AMD EPYC).", "pydefect, finite-size charge corrections, 12 runs: 2 to 3 s each on 4 vCPUs, summing to 29 s.", "Its runs, timed or not, include those on the perfect crystal, and any on an element, but not those behind its hull of competing phases."]}}